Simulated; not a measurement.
{"formula": "BaYb2CuO5", "space_group": "Pnma", "property": "the elastic constants, and the bulk, shear and Young's moduli", "method": {"name": "small strains, starting from the crystal as relaxed in r²SCAN+rVV10", "program": "our DFT code", "run_in": "r²SCAN+rVV10", "as_run": ["Our DFT code strained the relaxed crystal, in r²SCAN+rVV10."], "in_general": "The cell is strained slightly along each independent direction, its atoms are relaxed, and the elastic constants are read from the stresses, in the ground state's own method and magnetic order. The moduli are Hill's means for a dense polycrystal at 0 K. They say how a perfect crystal gives at first, and nothing of when it yields or breaks. Our DFT code, VASP or ABINIT gives the forces and stresses, and our own scripts fit the constants to them. Outside our DFT code they also relax the atoms, and they correct VASP's stress for its cutoff."}, "notes": ["Our DFT code strained the relaxed crystal, in r²SCAN+rVV10."], "caution": "Some of these results are doubtful; see the notes after them.", "values": {"bulk_modulus_in_GPa": null, "shear_modulus_in_GPa": null, "Young's_modulus_in_GPa": null}, "structure": {"cell": {"a": 11.984, "b": 5.578, "c": 7.038}, "sites": [["Ba", "4c", 0.0958, 0.25, 0.0699], ["Yb", "4c", 0.2125, 0.25, 0.6163], ["Yb", "4c", 0.426, 0.25, 0.8967], ["Cu", "4c", 0.3392, 0.25, 0.2831], ["O", "4c", 0.3989, 0.25, 0.5831], ["O", "8d", 0.0675, 0.5054, 0.6644], ["O", "8d", 0.228, 0.0032, 0.3583]], "relaxed_in": "r²SCAN+rVV10", "starting_structure": "a measured one from the Crystallography Open Database"}, "notes_on_the_results": {"notes": ["Stiffness: no reliable result. The energy jumps in a strained cell, as it does where the electrons end in another state, so the stresses give no reliable elastic constants.", "A linear fit to the stresses all the same gives, in GPa, C₁₁ = 258, C₁₂ = 83.1, C₁₃ = 102, C₂₂ = 313, C₂₃ = 74.1, C₃₃ = 207, C₄₄ = 63.4, C₅₅ = 95.5, C₆₆ = 58.7 (atoms relaxed under strains of about 1%, x along a and y in the plane of a and b). Hill's mean of those gives a bulk modulus of 143 GPa and a shear modulus of 75.6 GPa. These numbers may be far off, and don't count as results."]}, "run_times": {"this_calculation": ["Our DFT code, r²SCAN+rVV10 relaxation in a fixed cell for the elastic constants, with its SCF unconverged, 5 runs (36 atoms, 315 k-points, spin-polarised): 40 to 56 min each on 16 vCPUs (AMD EPYC), summing to 4.0 h.", "Our DFT code, r²SCAN+rVV10 relaxation in a fixed cell for the elastic constants, 7 runs (36 atoms, 315 k-points, spin-polarised): from 51 min (6 steps) to 3.2 h (10 steps) on 16 vCPUs, summing to 16 h.", "Together these used 321 vCPU-hours."]}}